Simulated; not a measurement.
{"compound": "Yb(C11H21Si2)3", "formula": "C33H63Si6Yb", "g_per_mol": 801.4, "ligands_with_charges_guessed_from_their_bond_lengths": {"C11H21Si2": "C[Si](C)(C)c1cc[c-]([Si](C)(C)C)c1, bound by 5 C"}, "crystal": "The start is a measured structure (at 173 K, Coles et al., 2012, doi:10.1021/om2009364; COD 4077885). As it's used here, it's in P2_1/c and is made of molecules, with 4 C33H63Si6Yb in a primitive cell.", "method": "Plane-wave PAW DFT in VASP 6.6.1, at 520 eV, without spin–orbit coupling. rev-vdW-DF2 relaxed the crystal, with its cell and in its starting symmetry unless a mode at Γ proved clearly unstable, and the free molecule. r²SCAN-D4, r²SCAN+rVV10 and, in all but the dearest crystals, PBE0-D4 are single points on those structures. The compound is taken to stay this crystal and to evaporate whole: melting, other crystal forms, the loss of a ligand and decomposition weren't calculated, so a value doesn't show that it can be sublimed. Each molecule is in a cube that keeps it over 9 Å from its images, with a dipole correction. The crystal's k-mesh is 2×1×1 for its energies, in a primitive cell of 13.5×17.2×18.8 Å, and repeats over at least 10.5 Å for its relaxation. PBE0's exact exchange is cut off at 7 Å in both phases. No larger or smaller molecule was tried in the vapour. Its vibrations weren't calculated, so it has no vapour pressure, and the crystal's stability is untested.", "known_errors": ["In a check against measurements, rev-vdW-DF2 met our marks for enthalpies and temperatures, but missed our mark for changes between like compounds. They're mostly halides, carbonyls, cyclopentadienyls and β-diketonates, with no amide or alkoxide. Some vibrations, single points and gases' shapes were redone after its first scores.", "On 69 measured crystals the enthalpy's mean error was 13% in rev-vdW-DF2, 13% in r²SCAN-D4, 19% in r²SCAN+rVV10 and 11% in PBE0-D4, with biases of +8%, +3%, +17% and +3%. Part of that is the measurements', as two of one compound differ by 13% on average, in the 39 that have several. In rev-vdW-DF2 the change between 92 like pairs was off by 14 kJ/mol (81% of its mean size), with the right sign in 40 of the 53 changes of 10 kJ/mol or more.", "On 29, the kelvins at which a measured pressure is reached were off by 8%, 12%, 8% and 12%, in that order of methods, and the pressures by a mean 1.0, 1.6, 1.0 and 1.7 powers of ten. For the 16 metal-organics, hypothetical packings included, log10 of the calculated pressure over the measured one averaged +1.2, +1.9, +0.1 and +2.4, and 9 M(acac)3's entropies of sublimation were 12 to 20% too high, which r²SCAN+rVV10's high enthalpies offset.", "Hypothetical packings were off by 24% in 25 enthalpies and 15% in 6 temperatures, in rev-vdW-DF2. The worst temperature, ZrBr4's, was off by -44%.", "A second DFT program, our DFT code, repeated 44 early crystals' static energies on the same structures. It differed by a mean 1.5% in r²SCAN+rVV10, but was always lower in rev-vdW-DF2: by 4 to 7% for compounds with carbon, and by up to 18% for halides.", "In small crystals, 680 eV (six tested) or finer grids (five) moved the static energies by 0.6% at most. Another 3 Å on the least vacuum and the mesh's least repeat (eleven) moved them by up to 0.3%, or 2% in SbI3. A larger cell for the vibrations moved six crystals' entropies by up to 1.6%, and their lowest optical modes by up to 7%, but in 39 whose first cell had forces of over 0.04 eV/Å it moved the entropy by up to 6%, and in 17 of those a low mode by 10 to 58%. ", "For a random 30 early molecules of over 35 atoms, a longer search of the gas's shapes, from another seed, gained at most 0.6 kJ/mol (0.3% of the static energy). "], "spin": {"net_unpaired_electrons": "0", "about": "No other spin of the crystal's own molecule was calculated. The 4f shell of Yb is held in the core, and isn't counted."}, "sublimation": [{"change": "Yb(C11H21Si2)3, crystal → Yb(C11H21Si2)3, gas", "static_energy_kJ_per_mol": {"rev-vdW-DF2": 182.6, "r²SCAN-D4": 154.8, "r²SCAN+rVV10": 180.3, "PBE0-D4": 154.5, "range": "28.1 kJ/mol, 17% of their mean size"}, "enthalpy_at_298_K_kJ_per_mol_guessed_as_2RT_less": {"rev-vdW-DF2": 177.6, "r²SCAN-D4": 149.9, "r²SCAN+rVV10": 175.3, "PBE0-D4": 149.6, "range": "28.0 kJ/mol, 17% of their mean size"}}], "parts_of_the_first_static_energy_kJ_per_mol": {"parting_the_rigid_molecules_in_rev-vdW-DF2": 192.8, "their_relaxing_in_the_gas_in_rev-vdW-DF2": -10.2, "the_D4_term_of_r²SCAN-D4": 122.1, "the_D4_term_of_PBE0-D4": 193.8}, "in_rev-vdW-DF2": {"mean_bonds_Å": {"measured": {"Yb–C": 2.676}, "relaxed_crystal": {"Yb–C": 2.662}, "gas": {"Yb–C": 2.663}}, "crystal": {"density_g_per_cm3": 1.323, "short_contacts_between_molecules_Å": {"C···H": 2.71, "H···H": 2.25, "C···C": 3.48}, "space_group": "P2_1/c", "hall_symbol": "-P 2ybc", "cell_Å_and_degrees": [17.212, 13.459, 18.773, 90.0, 112.322, 90.0], "fractional_sites": "Yb 0.7525 0.5833 0.2006; Si 0.8307 0.4359 0.4113; Si 0.9798 0.7446 0.2920; Si 0.6686 0.8736 0.1261; Si 0.5124 0.5644 0.2249; Si 0.8181 0.5948 0.0021; Si 0.6784 0.2891 0.1258; C 0.7172 0.4059 0.3905; C 0.8863 0.4741 0.5152; C 0.8872 0.3253 0.3927; C 0.0405 0.7896 0.3931; C 0.9425 0.8551 0.2257; C 0.0493 0.6635 0.2594; C 0.7298 0.9462 0.2158; C 0.5593 0.9272 0.0852; C 0.7161 0.8868 0.0514; C 0.5392 0.6185 0.3240; C 0.4089 0.6163 0.1564; C 0.4994 0.4254 0.2266; C 0.9001 0.6953 0.0354; C 0.7159 0.6458 0.9312; C 0.8559 0.4977 0.9500; C 0.5657 0.3091 0.0603; C 0.7222 0.1928 0.0781; C 0.6832 0.2380 0.2205; C 0.7851 0.6338 0.3431; C 0.8196 0.7097 0.3123; C 0.6308 0.6630 0.0868; C 0.5929 0.5845 0.1114; C 0.8622 0.4984 0.1559; C 0.8274 0.4226 0.1866; C 0.8991 0.5703 0.3250; C 0.6275 0.7055 0.2032; C 0.7283 0.4704 0.0716; C 0.8341 0.5450 0.3509; C 0.8909 0.6708 0.2992; C 0.6540 0.7398 0.1443; C 0.5908 0.6092 0.1851; C 0.8004 0.5301 0.0833; C 0.7424 0.4044 0.1346; H 0.7088 0.3288 0.4059; H 0.6801 0.4155 0.3286; H 0.6903 0.4554 0.4220; H 0.8701 0.4248 0.5544; H 0.9550 0.4711 0.5320; H 0.8693 0.5506 0.5243; H 0.8874 0.2637 0.4316; H 0.9533 0.3433 0.4038; H 0.8578 0.2972 0.3334; H 0.0995 0.8270 0.3989; H 0.0550 0.7266 0.4336; H 0.0020 0.8426 0.4105; H 0.9913 0.8789 0.2046; H 0.9288 0.9190 0.2558; H 0.8854 0.8387 0.1750; H 0.1079 0.7035 0.2672; H 0.0195 0.6437 0.1980; H 0.0668 0.5942 0.2932; H 0.7283 0.0258 0.2012; H 0.7962 0.9242 0.2420; H 0.7022 0.9390 0.2598; H 0.5597 0.0066 0.0710; H 0.5275 0.9190 0.1260; H 0.5210 0.8877 0.0319; H 0.7328 0.9648 0.0466; H 0.6705 0.8635 0.9946; H 0.7733 0.8418 0.0642; H 0.4910 0.5994 0.3469; H 0.5435 0.7002 0.3230; H 0.5996 0.5894 0.3647; H 0.3558 0.5950 0.1724; H 0.3955 0.5890 0.0975; H 0.4112 0.6982 0.1546; H 0.5518 0.3884 0.2723; H 0.4417 0.4087 0.2368; H 0.4922 0.3911 0.1712; H 0.9633 0.6636 0.0655; H 0.8885 0.7488 0.0746; H 0.9014 0.7371 0.9852; H 0.6647 0.5910 0.9180; H 0.7232 0.6636 0.8768; H 0.6963 0.7144 0.9516; H 0.8663 0.5308 0.9005; H 0.8095 0.4374 0.9280; H 0.9154 0.4640 0.9885; H 0.5591 0.3292 0.0013; H 0.5339 0.3668 0.0809; H 0.5302 0.2395 0.0559; H 0.7288 0.2246 0.0266; H 0.6798 0.1281 0.0595; H 0.7845 0.1661 0.1166; H 0.6464 0.1687 0.2099; H 0.6564 0.2890 0.2508; H 0.7477 0.2196 0.2596; H 0.7311 0.6414 0.3596; H 0.7966 0.7857 0.3006; H 0.6396 0.6660 0.0324; H 0.5678 0.5168 0.0791; H 0.9262 0.5265 0.1820; H 0.8599 0.3833 0.2404; H 0.9482 0.5196 0.3242; H 0.6343 0.7471 0.2551; H 0.6696 0.4753 0.0213"}, "gas": {"Yb(C11H21Si2)3": {"search": "The learned potential OrbMol-v2 relaxed 40 shaken starts, with any groups turned, and no other isomer tried. DFT relaxed the shape that it has in the crystal's start, and the potential's lowest. They ended within 0.3 kJ/mol.", "ligand_atoms_at_bonding_distance": "Yb has 15 C", "dipole_D": 0.04, "structure_Å": "Yb 0.000 0.000 0.000; Si -3.338 -0.446 -2.588; Si -2.921 -0.224 3.075; Si 1.476 2.995 2.625; Si 1.059 2.773 -3.038; Si 2.070 -2.438 2.794; Si 1.654 -2.660 -2.869; C -2.604 0.391 -4.106; C -5.130 0.118 -2.427; C -3.334 -2.317 -2.802; C -4.720 0.336 3.134; C -1.978 0.724 4.400; C -2.875 -2.072 3.431; C -0.123 3.918 2.993; C 2.851 4.269 2.423; C 1.935 1.874 4.067; C -0.582 3.674 -3.239; C 2.442 4.051 -3.139; C 1.309 1.541 -4.439; C 0.982 -2.099 4.292; C 3.686 -1.480 2.924; C 2.483 -4.277 2.785; C 3.227 -1.724 -3.308; C 2.074 -4.495 -2.777; C 0.356 -2.432 -4.213; C -2.130 1.391 -0.605; C -2.027 1.446 0.800; C 2.312 1.118 0.493; C 2.209 1.063 -0.911; C -0.130 -2.482 0.814; C -0.234 -2.537 -0.590; C -2.623 -0.675 0.220; C 0.721 2.615 -0.156; C 1.902 -1.940 -0.064; C -2.491 0.056 -0.995; C -2.319 0.147 1.342; C 1.370 2.082 0.994; C 1.198 1.991 -1.343; C 1.207 -2.092 1.170; C 1.035 -2.183 -1.167; H -2.832 1.468 -4.112; H -3.039 -0.040 -5.023; H -1.512 0.279 -4.172; H -5.710 -0.121 -3.333; H -5.619 -0.371 -1.570; H -5.185 1.206 -2.264; H -3.992 -2.596 -3.641; H -3.715 -2.827 -1.902; H -2.332 -2.713 -3.021; H -5.161 0.171 4.132; H -5.327 -0.216 2.399; H -4.805 1.408 2.897; H -2.272 0.368 5.401; H -2.209 1.800 4.355; H -0.887 0.611 4.314; H -3.381 -2.649 2.639; H -3.402 -2.282 4.376; H -1.850 -2.457 3.532; H 0.026 4.590 3.854; H -0.953 3.242 3.243; H -0.434 4.543 2.140; H 2.615 4.974 1.611; H 3.805 3.778 2.171; H 3.001 4.850 3.348; H 1.294 0.984 4.138; H 1.847 2.426 5.017; H 2.978 1.532 3.984; H -1.435 2.985 -3.311; H -0.564 4.276 -4.162; H -0.768 4.365 -2.401; H 2.451 4.557 -4.118; H 3.425 3.576 -2.991; H 2.323 4.819 -2.358; H 0.669 0.651 -4.347; H 1.079 2.018 -5.407; H 2.355 1.200 -4.484; H 0.165 -2.834 4.362; H 0.531 -1.096 4.276; H 1.576 -2.182 5.218; H 4.316 -1.628 2.032; H 4.261 -1.837 3.795; H 3.526 -0.400 3.056; H 2.984 -4.583 3.718; H 3.150 -4.525 1.943; H 1.570 -4.883 2.675; H 3.982 -1.806 -2.509; H 3.044 -0.657 -3.498; H 3.671 -2.151 -4.222; H 2.858 -4.681 -2.025; H 2.435 -4.875 -3.747; H 1.190 -5.086 -2.487; H 0.809 -2.590 -5.206; H -0.094 -1.429 -4.209; H -0.458 -3.166 -4.106; H -1.977 2.227 -1.285; H -1.781 2.332 1.383; H 3.003 0.537 1.101; H 2.807 0.433 -1.566; H -0.928 -2.712 1.517; H -1.124 -2.817 -1.150; H -2.911 -1.725 0.282; H -0.043 3.393 -0.130; H 2.954 -1.668 -0.152"}}}, "run_times": ["r²SCAN single point on a molecule, to choose its spin, in VASP (103 atoms): 89 s on 32 vCPUs (AMD EPYC).", "rev-vdW-DF2 relaxation of a crystal and its cell in VASP (412 atoms): 5,036 s on 32 vCPUs (AMD EPYC).", "single points on a crystal, up to r²SCAN+rVV10, in VASP (412 atoms): 1,529 s on 32 vCPUs (AMD EPYC).", "single points on a crystal, up to PBE0, in VASP (412 atoms): 14,132 s on 32 vCPUs (AMD EPYC).", "rev-vdW-DF2 single point on a molecule in its crystal's shape, in VASP (103 atoms): 191 s on 32 vCPUs (AMD EPYC).", "a search of a molecule's shapes, with the learned potential OrbMol-v2 (103 atoms): 702 s on 8 vCPUs (Intel Xeon).", "rev-vdW-DF2 relaxation of a molecule in VASP, 2 runs (103 atoms): 1,355 to 2,986 s each on 32 vCPUs (AMD EPYC, Intel Xeon).", "single points on a molecule, up to r²SCAN+rVV10, in VASP (103 atoms): 742 s on 32 vCPUs (AMD EPYC).", "single points on a molecule, up to PBE0, in VASP (103 atoms): 556 s on 32 vCPUs (AMD EPYC)."]}